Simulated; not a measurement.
{"formula": "TlBa2PuF8", "space_group": "I-4m2", "property": "magnetic ordering temperature, exchange couplings and magnons", "method": {"name": "r²SCAN+U (U = 1 eV on Pu) fit to collinear orders' energies, with a classical Monte Carlo", "program": "The DFT code and UppASD 6.0.2", "known_error": "Our tests had too few crystals with such spins to give its error."}, "notes": ["These values belong to the calculated collinear order, which may well not be the real one, and another order would have others.", "The couplings are from the energies of collinear orders, with the relaxed crystal held. 6 runs were made, in cells of up to 24 atoms. The k-meshes have 24 to 32 points. The order's distortion, which is averaged out of the structure, is left out of these runs too. It lowers the calculated order, so the model can understate that order's stability and its ordering temperature.", "The remaining notes are on the crystal's structure and ground state.", "With spin–orbit coupling a gap in r²SCAN+U is usually too narrow, so it needn't be nearer the real one than the gap without.", "r²SCAN+U can choose the wrong magnetic order, or give one to a crystal that really has none."], "caution": "The crystal's structure or ground state is in some doubt; see the notes after the results.", "structure": {"cell": {"a": 6.046, "c": 12.333}, "sites": [["Tl", "2a", 0, 0, 0], ["Ba", "2b", 0, 0, 0.5], ["Ba", "2c", 0, 0.5, 0.25], ["Pu", "2d", 0, 0.5, 0.75], ["F", "16j", 0.2237, 0.2591, 0.638]], "relaxed_in": "r²SCAN+U (U = 1 eV on Pu)", "starting_structure": "a calculated one from the Alexandria database"}, "values": {"curie_temperature_K": null}, "ground_state": {"method": "r²SCAN+U", "program": "dft", "energy_above_hull_meV_per_atom": 21, "magnetic_order": "ferromagnetic", "kind_of_order_is_decided_in_this_method": false}, "notes_on_the_results": {"notes": ["Because of the f moments of Pu, none of the figures below is given as a value.", "They are fitted to E = −Σ J e·e over pairs of unit vectors, so a positive J favours parallel spins. There are 3 couplings, out to 8.5 Å, which take in those of longer bonds. They have as many terms as there are energies, so nothing tests the fit. The spins are Pu 5.0 μB, by the orders' net moments. Spin–orbit coupling is left out, and the functional describes the f moments of Pu badly, so what follows may be far from the truth.", "No coupling reaches 0.01 meV, so its spins are as good as free, and there are no values.", "The remaining notes are on the crystal's structure and ground state.", "The ground state's moments on plutonium are the spins alone, without the orbital moments that spin–orbit coupling brings. The real moments on plutonium, and their order, may be quite different, or they may vanish.", "The magnetic order is undecided, since the lowest states are too close to rank with confidence.", "An order of the f orbitals strains the crystal by up to 0.6% and shifts atoms by up to 0.03 Å, which is averaged out in the structure that is given."]}, "run_times": {"this_property": ["r²SCAN+U single point, 2 runs (24 atoms, 24 k-points, spin-polarised): 39 to 64 s each on 16 vCPUs (Intel Xeon).", "r²SCAN+U single point, 4 runs (24 atoms, spin-polarised): from 1.8 min (3×3×3 k-mesh) to 3.4 min (32 k-points) on 4 vCPUs (Intel Xeon), summing to 12 min.", "Together these used 74 vCPU-minutes."]}}